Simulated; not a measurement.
{"formula": "V2O5", "space_group": "C2/m", "property": "effective masses", "method": {"name": "r²SCAN+rVV10 without spin–orbit coupling or phonons, as the bare bands' conductivity masses, averaged over each edge's carriers at 300 K", "program": "The DFT code and BoltzTraP2 26.3.1", "known_error": "In our tests against HSE06 with spin–orbit coupling, r²SCAN's mean masses were 8% off for the electrons of 12 semiconductors and 13% off for the holes of nine, which were mostly too light."}, "notes": ["A carrier's mass is the harmonic mean over directions.", "The distance to the next band is the least at one k-point, among the states within 0.1 eV of the edge.", "Coordinates of k are in the reciprocal axes of the conventional cell.", "The remaining notes are on the crystal's structure and ground state.", "The gap in r²SCAN+rVV10 is typically 20 to 30% too narrow, by our tests."], "caution": "The crystal's structure or ground state is in some doubt; see the notes after the results.", "values": {"electron_mass_mₑ": 2.5, "electron_masses_by_direction_mₑ": {"along b": 1.3, "at 14° from the normal to the bc plane": 3.6, "at 14° from c": 7.6}, "electron_density_of_states_mass_mₑ": 3.0, "effective_density_of_conduction_states_at_300_K_per_cm3": 1.3e+20, "conduction_bottom_at": "zone-boundary point k = (1, 0, 0)", "distance_to_the_next_conduction_band_eV": 1.32, "hole_mass_mₑ": 2.5, "hole_masses_by_direction_mₑ": {"at 14° from the normal to the ab plane": 0.96, "at 14° from a": 7.6, "along b": 34}, "hole_density_of_states_mass_mₑ": 6.0, "effective_density_of_valence_states_at_300_K_per_cm3": 3.7e+20, "valence_top_at": "zone-boundary point k = (1, 0, −0.5)", "distance_to_the_next_valence_band_eV": 0.1}, "structure": {"cell": {"a": 11.509, "b": 3.539, "c": 4.241, "beta": 90.38}, "sites": [["V", "4i", 0.1483, 0, 0.1091], ["O", "2a", 0, 0, 0], ["O", "4i", 0.1467, 0, 0.481], ["O", "4i", 0.3186, 0, 0.9988]], "relaxed_in": "r²SCAN+rVV10", "starting_structure": "a calculated one from the Materials Project"}, "ground_state": {"method": "r²SCAN+rVV10", "program": "dft", "energy_above_hull_meV_per_atom": 15, "magnetic_order": "none"}, "notes_on_the_results": {"notes": ["The remaining notes are on the crystal's structure and ground state.", "The crystal's relaxation began in space group P-1 with 14 atoms in the primitive cell, and ended within 0.03 Å of the higher symmetry of space group C2/m.", "The crystal lies 15 meV per atom above another structure of this formula, one from our own calculations in space group P4/n."]}, "run_times": {"this_property": ["r²SCAN+rVV10 single point with band energies (7 atoms, 120 k-points, bands at 164 k-points): 9 s on 4 vCPUs (AMD EPYC).", "r²SCAN+rVV10 single point with band energies, 4 runs (7 atoms, 120 k-points): from 4 s (bands at 302 k-points) to 7 s (bands at 320 k-points) on 16 vCPUs, summing to 20 s.", "BoltzTraP2, band interpolation and Boltzmann transport (7 atoms, 4 bands, 685 irreducible k-points): 9 s on 4 vCPUs (Intel Xeon).", "Together these used 6.5 vCPU-minutes."]}}